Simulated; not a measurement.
{"formula": "BaLaCuS3", "space_group": "Pnma", "property": "Seebeck coefficient against doping and temperature", "of": {"carriers": "electrons"}, "method": {"name": "Boltzmann equation at a constant relaxation time, on HSE06's bands with spin–orbit coupling, as our own script fitted them to its levels and r²SCAN's", "program": "The DFT code and BoltzTraP2 26.3.1", "known_error": "In our only tests with gaps over 1 eV in r²SCAN, on three oxides and TiCoSb, whose gaps reach 2.2 eV, it fell short of all 14 measured coefficients, typically by a third."}, "notes": ["BoltzTraP2 interpolated the bands from 107 k-points that symmetry leaves distinct, and misses further points near the edges by about 2 meV.", "Each mass is that of one parabolic band with as many electrons and the same conductivity or Seebeck coefficient.", "The values without an axis are for grains of all orientations side by side.", "While one sign of carrier conducts, the coefficient depends on how the relaxation time changes with energy, and not on its length. The second set of values has scattering in proportion to the density of states, which in doped crystals missed measurements by more, nearly always falling short, and sometimes had the wrong sign.", "The highest power factor is sought among the dopings of 10¹⁷ to 10²¹ per cm³ that give the coefficient the carriers' own sign, and leave the Fermi level within 0.5 eV of the gap.", "Doping only moves the Fermi level in the static crystal's bands, which is crude at 10²¹ per cm³. Phonon drag and polarons are left out, and whether the crystal can be so doped or so heated isn't calculated.", "The remaining notes are on the crystal's structure and ground state.", "r²SCAN puts Cu's and Ag's filled d levels too high, so such a compound's gap is typically 0.6 to 1.1 eV too narrow, and can close."], "caution": "Some of these results are doubtful; see the notes after them.", "structure": {"cell": {"a": 11.365, "b": 4.244, "c": 11.833}, "sites": [["Ba", "4c", 0.183, 0.25, 0.0086], ["La", "4c", 0.011, 0.25, 0.6814], ["Cu", "4c", 0.2533, 0.25, 0.2918], ["S", "4c", 0.1124, 0.25, 0.4402], ["S", "4c", 0.2747, 0.25, 0.7055], ["S", "4c", 0.4483, 0.25, 0.3497]], "relaxed_in": "r²SCAN", "starting_structure": "a calculated one from the Materials Project"}, "values": {"net_doping_per_cm3": [1e+18, 1e+19, 1e+20, 1e+21], "seebeck_coefficient_microvolt_per_K": {"300 K": [-473, -277, -104, -19], "600 K": [-556, -359, -170, -37], "900 K": [-603, -405, -212, -56]}, "seebeck_coefficient_with_scattering_by_density_of_states_microvolt_per_K": {"300 K": [-434, -240, -77, -4], "600 K": [-516, -319, -135, -5], "900 K": [-561, -363, -172, -12]}, "seebeck_coefficient_by_axis_microvolt_per_K": {"a": {"300 K": [-472, -276, -102, -16], "600 K": [-556, -359, -172, -31], "900 K": [-604, -406, -213, -48]}, "b": {"300 K": [-469, -273, -101, -19], "600 K": [-551, -353, -165, -37], "900 K": [-598, -400, -207, -55]}, "c": {"300 K": [-486, -290, -116, -22], "600 K": [-570, -372, -181, -43], "900 K": [-616, -418, -223, -65]}}, "conductivity_over_relaxation_time_1e18_per_ohm_m_s": {"300 K": [0.038, 0.38, 3.8, 31], "600 K": [0.038, 0.38, 3.8, 30], "900 K": [0.037, 0.37, 3.7, 28]}, "conductivity_over_relaxation_time_by_axis_1e18_per_ohm_m_s": {"a": {"300 K": [0.031, 0.31, 3.1, 26], "600 K": [0.031, 0.31, 3.1, 25], "900 K": [0.03, 0.3, 3.0, 23]}, "b": {"300 K": [0.064, 0.64, 6.2, 46], "600 K": [0.062, 0.61, 6.0, 44], "900 K": [0.058, 0.58, 5.7, 42]}, "c": {"300 K": [0.019, 0.2, 2.2, 22], "600 K": [0.022, 0.22, 2.3, 21], "900 K": [0.022, 0.23, 2.3, 20]}}, "fermi_level_above_the_conduction_band_bottom_eV": {"300 K": [-0.08, -0.01, 0.08, 0.43], "600 K": [-0.21, -0.09, 0.06, 0.42], "900 K": [-0.36, -0.18, 0.03, 0.4]}, "conductivity_mass_in_electron_masses": {"300 K": [0.74, 0.74, 0.73, 0.9], "600 K": [0.74, 0.74, 0.74, 0.94], "900 K": [0.76, 0.76, 0.77, 0.99]}, "seebeck_mass_in_electron_masses": {"300 K": [0.85, 0.84, 0.81, 0.62], "600 K": [0.81, 0.81, 0.8, 0.61], "900 K": [0.78, 0.78, 0.77, 0.63]}, "highest_power_factor_over_relaxation_time_1e10_W_per_m_K2_s": {"300 K": 4.3, "600 K": 11, "900 K": 18}, "doping_at_that_power_factor_per_cm3": {"300 K": 6e+19, "600 K": 1e+20, "900 K": 2e+20}, "seebeck_coefficient_at_that_power_factor_microvolt_per_K": {"300 K": -136, "600 K": -145, "900 K": -158}, "gap_of_these_bands_eV": 1.92}, "ground_state": {"method": "r²SCAN", "program": "dft", "energy_above_hull_meV_per_atom": 0, "magnetic_order": "none"}, "notes_on_the_results": {"notes": ["The bands are r²SCAN's, corrected by a fit to HSE06's own levels at 46 k-points. Near the edges the fit misses a point that is left out of it by about 11 meV, on average.", "The bands have a gap of 1.92 eV, against a gap of 1.27 eV in r²SCAN with spin–orbit coupling. HSE06 places f bands only roughly, so these results would be unreliable if the narrow f bands of La lay near a band edge, which this calculation doesn't tell.", "Within 0.3 eV of their bottom, the conduction bands have minima at Γ (one valley). Near the valence band's top the fit misses one of HSE06's own levels by 43 meV."]}, "run_times": {"this_property": ["r²SCAN+SOC single point with band energies, 5 runs (24 atoms, 20 k-points): from 22 s (bands at 4 k-points) to 83 s (bands at 47 k-points) on 16 vCPUs (AMD EPYC), summing to 4.3 min.", "Gaussian-process model of a hybrid's correction to the bands, 4 runs: 1 to 3 s each on 4 vCPUs (Intel Xeon), summing to 8 s.", "HSE06+SOC single point with band energies, 6 runs (24 atoms, 6 k-points, light settings): from 1.7 min (bands at 6 k-points) to 3.1 min (bands at 9 k-points) on 32 vCPUs (AMD EPYC), summing to 14 min.", "BoltzTraP2, band interpolation and Boltzmann transport (24 atoms, 17 bands, 107 irreducible k-points): 4 s on 4 vCPUs (Intel Xeon).", "BoltzTraP2, band interpolation and search for valleys (24 atoms, 17 bands, 107 irreducible k-points): 2 s on 4 vCPUs (Intel Xeon).", "Together these used 8.6 vCPU-hours."]}}